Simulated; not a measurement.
{"formula": "Sr2(VO)3(SeO3)5", "space_group": "Pnma", "property": "relaxed structure and ground state", "method": {"name": "r²SCAN+D4", "program": "dft", "in_general": "The crystal is relaxed with density functional theory in a plane-wave PAW code, using r²SCAN+D4, with spin. That is r²SCAN, a meta-GGA functional, with the D4 correction for dispersion forces. DFT starts from a learned potential's guess (PET-MAD or PET-OMat) where that lies near the starting structure, and from the starting structure too where the guess goes far. A few collinear magnetic orders are tried wherever a moment survives, and the relaxation keeps the starting symmetry unless such an order lowers it. All this is at 0 K, for perfectly ordered crystals, without zero-point energy, spin–orbit coupling or a Hubbard U. D4 adds an attraction between pairs of atoms, whose strength goes by their elements, their numbers of neighbours and their estimated charges, and a term for triples. For many elements the pairs' strength can change abruptly with the number of neighbours, which put steps of up to 40 meV per atom in the energies of their measured crystals as we scaled the cells. Such steps turned up with Be, Na, Mg, K, Ca, Cr, Mn, Fe, Co, Ni, Rb, Sr, Tc, Ru, Pd, In, Sn, Cs, Ba, Eu, Re, Os, Tl and Pb, though seldom with some of them. Smaller ones, of up to about 7 meV per atom, also turned up with some of the other elements, most often Mo and W."}, "notes": ["The dispersion term of r²SCAN+D4 can change abruptly with an atom's number of neighbours. As we scaled measured crystals' cells, this put steps of up to 14 meV per atom in the energies of some with Sr. We didn't check this crystal or its elements' references for such a step. One could make its cell and energy wrong."], "structure": {"cell": {"a": 16.649, "b": 10.631, "c": 9.028}, "sites": [["Sr", "4c", 0.1907, 0.25, 0.1058], ["Sr", "4c", 0.2797, 0.25, 0.6446], ["V", "4c", 0.4767, 0.25, 0.5202], ["V", "8d", 0.1586, 0.5074, 0.4674], ["Se", "4c", 0.0595, 0.25, 0.5978], ["Se", "8d", 0.0468, 0.0187, 0.1818], ["Se", "8d", 0.1832, 0.5213, 0.821], ["O", "4c", 0.0393, 0.25, 0.7777], ["O", "4c", 0.4307, 0.25, 0.3634], ["O", "8d", 0.059, 0.1152, 0.0291], ["O", "8d", 0.0848, 0.6035, 0.4545], ["O", "8d", 0.0927, 0.6147, 0.1166], ["O", "8d", 0.1224, 0.0864, 0.2809], ["O", "8d", 0.1298, 0.1293, 0.6005], ["O", "8d", 0.2158, 0.5669, 0.6471], ["O", "8d", 0.2397, 0.6207, 0.9204], ["O", "8d", 0.247, 0.1055, 0.8607]], "relaxed_in": "r²SCAN+D4", "starting_structure": "a measured one from the Crystallography Open Database", "before_relaxation": {"space_group": "Pnma", "cell": {"a": 16.921, "b": 10.644, "c": 9.059}, "sites": [["Sr", "4c", 0.191, 0.25, 0.1143], ["Sr", "4c", 0.2824, 0.25, 0.6449], ["V", "4c", 0.4794, 0.25, 0.5207], ["V", "8d", 0.1593, 0.5076, 0.4694], ["Se", "4c", 0.0628, 0.25, 0.6036], ["Se", "8d", 0.0471, 0.0187, 0.1825], ["Se", "8d", 0.1854, 0.5195, 0.8214], ["O", "4c", 0.044, 0.25, 0.7813], ["O", "4c", 0.4323, 0.25, 0.368], ["O", "8d", 0.0604, 0.1154, 0.0331], ["O", "8d", 0.0889, 0.6065, 0.4646], ["O", "8d", 0.0898, 0.6157, 0.1191], ["O", "8d", 0.1215, 0.0827, 0.2831], ["O", "8d", 0.1302, 0.1305, 0.6005], ["O", "8d", 0.2172, 0.5653, 0.6505], ["O", "8d", 0.2394, 0.6199, 0.9219], ["O", "8d", 0.2482, 0.1059, 0.8604]]}}, "values": {"volume_Å3_per_atom": 14.27, "density_g_per_cm3": 4.2, "formation_energy_eV_per_atom": -1.874, "band_gap_eV": 1.86, "least_direct_gap_eV": 1.86, "magnetic_order": "antiferromagnetic", "net_spin_moment_μB_per_formula_unit": 0.0, "largest_atomic_spin_moment_μB": 0.7}, "measured": ["The calculation began from the structure of COD 4317369 (Zhang et al., Inorganic Chemistry, 2010, doi:10.1021/ic1020737)."], "notes_on_the_results": {"notes": ["Relaxed Sr₂(VO)₃(SeO₃)₅: space group Pnma, 112 atoms in the primitive cell, 14.27 Å³ per atom, 4.20 g/cm³", "Neighbours: Sr1 has 8 O at 2.52 to 2.85 Å [distorted SrO₈ cube; 2 more O at 3.36 Å]. Sr2 has 8 O at 2.47 to 2.83 Å [distorted SrO₈ cube]. V1 and V2 have 6 O (1 at 1.60 to 1.61 and 5 at 1.95 to 2.21 Å) [VO₆ octahedron, uneven bonds, angles 69 to 109°]. Se1, Se2 and Se3 have 3 O at 1.66 to 1.75 Å [SeO₃ trigonal pyramid]. O1 has 1 Se at 1.66 Å and 1 V at 2.10 Å (Se–O–V 162°). O2 and O4 have 1 V at 1.60 to 1.61 Å. O3, O5, O6 and O7 have 1 Se at 1.70 to 1.74 Å, 1 V at 1.95 to 2.05 Å (Se–O–V 116 to 135°) and 1 Sr at 2.58 to 2.83 Å. O8 and O9 have 1 Se at 1.68 to 1.73 Å, 1 V at 1.98 to 2.21 Å and 1 Sr at 2.47 to 2.52 Å. O10 has 1 Se at 1.75 Å, 1 V at 2.12 Å (Se–O–V 99°) and 2 Sr at 2.54 and 2.85 Å. The shortest Sr–V distance is 3.47 Å.", "Formation energy: −1.874 eV per atom, from fcc Sr (space group Fm-3m, ferromagnetic in r²SCAN+D4, unlike the real metal; the moments lower it by about 8 meV per atom), bcc V (space group Im-3m), trigonal Se (space group P3_121) and O₂ molecules.", "Magnetism: antiferromagnetic, with no net moment. Spins are opposed in all of the V2–V2 pairs at 5.16 Å and in half of the V1–V2 pairs at 5.29 Å. The moments within atomic spheres, whose radii are about 0.4 of each atom's shortest bond and so grow with it, are V1 ±0.70, V2 ±0.69, O2 ±0.11, O4 ±0.11 μB. A doubled cell would be over our limit of 160 atoms, so spins that are one cell apart were parallel in every start.", "This is the lowest state found from 44 collinear starts. On the structure relaxed from parallel spins, rougher runs with fewer k-points give the states these energies in meV per V, by the share of pairs that are opposed: this order (all of V2–V2 at 5.16 Å, half of V1–V2 at 5.29 Å, all of V2–V2 at 5.31 Å and all at 5.45 Å), −1.8; all of V2–V2 at 5.16 Å, half of V1–V2 at 5.29 Å, none of V2–V2 at 5.31 Å and all at 5.45 Å, −1.7; half of V2–V2 at 5.16 Å, 3/4 of V1–V2 at 5.29 Å, half of V2–V2 at 5.31 Å and all at 5.45 Å, −1.7; parallel, 0. With the full k-points, and relaxed only where that promised a gain, this state lies 1.8 meV per V below parallel spins. Relaxing this order promised next to no gain, so its structure is the one to which the parallel start relaxed. The list leaves out further states, from −1.6 up.", "Band gap (r²SCAN+D4): 1.86 eV, direct, at the zone-boundary point k = (0, 0.5, 0). The valence bands are as high at the zone-boundary point k = (0, 0.5, 0.5), to within 0.01 eV. Here k is in the reciprocal axes of the conventional cell."]}, "run_times": {"this_calculation": ["The learned potential PET-OMat, first guess at the structure, which DFT may not use (112 atoms): 34 s on 4 vCPUs (AMD EPYC).", "r²SCAN+D4 single point, 49 runs (112 atoms): from 16 s (4 k-points, light settings) to 3.7 min (24 k-points, spin-polarised) on 16 vCPUs, summing to 48 min.", "r²SCAN+D4 relaxation (112 atoms, 8 k-points, spin-polarised, 7 steps): 2.4 min on 16 vCPUs (Intel Xeon).", "r²SCAN+D4 single point with band energies, 2 runs (112 atoms, 24 k-points, spin-polarised): 9.8 min (bands at 40 k-points) and 16 min (bands at 31 k-points) on 16 vCPUs (Intel Xeon).", "Together these used 20 vCPU-hours."]}}